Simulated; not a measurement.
{"formula": "CaCu2GaSi", "space_group": "Imm2", "property": "Bader charges", "method": {"name": "r²SCAN, with Bader's analysis of the density", "program": "our DFT code", "known_error": "In our tests on over 100 crystals, our DFT code's and VASP's mean charges of an element differed by 0.01 e in the median, and by about 0.3 e at most, in perchlorates, where our DFT code's match a calculation with all the electrons."}, "notes": ["Sites are numbered by element in the order of the structure's list, and are given only where an element's atoms differ by 0.05 e or more.", "A Bader charge is not an oxidation state: in a salt it's usually smaller, and in an alloy it also counts how the atoms share the space.", "Our own script averages the atoms' charges, and gives any maximum of the density on a bond between two like atoms of a non-metal or metalloid to those atoms.", "Electrons between the atoms, as in an electride, count as an atom's unless the density has a maximum there."], "values": {"mean_charges_e": {"Ca": 1.39, "Cu": -0.4, "Ga": -0.01, "Si": -0.58}, "charges_of_unlike_sites_e": {"Cu1": -0.55, "Cu2": -0.26}, "mean_basin_volumes_Å3": {"Ca": 13.3, "Cu": 16.7, "Ga": 17.2, "Si": 20.2}}, "structure": {"cell": {"a": 4.001, "b": 4.068, "c": 10.328}, "sites": [["Ca", "2a", 0, 0, 0], ["Cu", "2a", 0, 0, 0.3896], ["Cu", "2b", 0, 0.5, 0.7381], ["Ga", "2b", 0, 0.5, 0.2573], ["Si", "2a", 0, 0, 0.6141]], "relaxed_in": "r²SCAN", "starting_structure": "a calculated one from the Alexandria database"}, "ground_state": {"method": "r²SCAN", "program": "our DFT code", "energy_above_hull_meV_per_atom": 60, "magnetic_order": "none"}, "run_times": {"this_property": ["Our DFT code, r²SCAN single point with Bader charges (5 atoms, 1,125 k-points): 27 s on 4 vCPUs (AMD EPYC)."]}}